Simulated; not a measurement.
{"formula": "Cr3(PO4)2", "space_group": "P2_1/c", "property": "band gap and magnetic moments under pressure", "method": {"name": "r²SCAN+U (U = 1 eV on Cr), from cells of slightly less and more volume with the shape and atoms relaxed, at 0 K", "program": "dft", "known_error": "In our tests of r²SCAN on nine mostly stiff crystals without moments, the gap's dE/d ln V was on average 1.0 eV from the measured one and its dE/dP 7 meV per GPa, though a soft crystal's error per GPa can be many times that, and those tests say nothing of a magnet's slopes."}, "notes": ["The remaining notes are on the crystal's structure and ground state.", "In our tests on oxides, the gap in r²SCAN with a U missed measured ones by 0.5 eV on average, and was about as often too wide as too narrow.", "r²SCAN+U can choose the wrong magnetic order, or give one to a crystal that really has none."], "caution": "Some of these results are doubtful; see the notes after them.", "structure": {"cell": {"a": 4.97, "b": 9.514, "c": 8.099, "beta": 126.84}, "sites": [["Cr", "2a", 0, 0, 0], ["Cr", "4e", 0.2042, 0.1217, 0.6505], ["P", "4e", 0.3421, 0.6814, 0.3496], ["O", "4e", 0.0971, 0.5842, 0.1629], ["O", "4e", 0.2171, 0.6696, 0.817], ["O", "4e", 0.3124, 0.1768, 0.1141], ["O", "4e", 0.3835, 0.6154, 0.5397]], "relaxed_in": "r²SCAN+U (U = 1 eV on Cr)", "starting_structure": "a calculated one from the Materials Project"}, "values": {"gap_slope_with_pressure_meV_per_GPa": 1.1, "gap_slope_with_log_volume_eV": -0.11, "least_direct_gap_slope_with_log_volume_eV": -0.39, "log_moment_slope_with_log_volume": 0.1, "hydrostatic_bulk_modulus_GPa": 103}, "ground_state": {"method": "r²SCAN+U", "program": "dft", "energy_above_hull_meV_per_atom": 41, "band_gap_eV": 2.1, "magnetic_order": "antiferromagnetic"}, "notes_on_the_results": {"notes": ["With 2% less and more volume (steps of 0.02 in ln V), and the shape and atoms relaxed, in the same magnetic order, the pressure changes by +2.14 and −1.98 GPa, which is a bulk modulus of 103 GPa. Each 1% of volume changes a by 0.39%, b by 0.35% and c by 0.36%, and the angles too.", "The r²SCAN+U gap changes by +2 meV when squeezed and by −3 meV when stretched, so dE/d ln V is −0.11 eV and dE/dP is 1.1 meV per GPa.", "The least direct gap changes by +8 meV when squeezed and by −8 meV when stretched, so its dE/d ln V is −0.39 eV and its dE/dP is 3.7 meV per GPa.", "The integral of the spin density's size, which is 0.92 μB per atom, changes by −0.21% when squeezed and by +0.20% when stretched, so d ln m/d ln V is 0.10.", "A slope of under 1 eV in the volume is within the method's error, so even its sign is unsure.", "The remaining notes are on the crystal's structure and ground state.", "The crystal's relaxation moved far from the starting structure."]}, "run_times": {"this_property": ["r²SCAN+U relaxation in a fixed cell, 9 runs (52 atoms, 72 k-points, spin-polarised): from 1.8 min (2 steps) to 4.5 min (6 steps) on 16 vCPUs (AMD EPYC), summing to 28 min.", "r²SCAN+U single point with band energies, 3 runs (52 atoms, 72 k-points, spin-polarised): from 2.8 min (bands at 58 k-points) to 3.8 min (bands at 74 k-points) on 16 vCPUs (AMD EPYC), summing to 10 min.", "Together these used 10 vCPU-hours."]}}